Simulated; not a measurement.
{"material": "amorphous Hf₆₀Zr₄₀ oxide", "family": "amorphous high-κ oxides", "design": {"base": "Hf", "second": "Zr", "second_percent": 40, "third": null, "third_percent": 0, "fourth": null, "fourth_percent": 0, "nitrogen": 0}, "nominal_atomic_percent": {"Hf": 20.0, "O": 66.67, "Zr": 13.33}, "method": "The learned potential PET-MAD-S 1.6 cooled 6 melts of about 100 atoms (starting temperature 4000 to 4500 K) at 93 to 280 K/ps, with its pressure corrected to DFT's, to 45% of their starting temperature, and then to 300 K in a few ps. r²SCAN+rVV10 then relaxed each glass's atoms and volume at 0 K. Springs kept the hot anions from pairing. So fast a quench leaves more disorder than a real glass has, and the composition may really crystallise or unmix. VASP then calculated the cells in r²SCAN+rVV10 at one k-point, without spin. A cell counts as relaxed if no force is over 0.15 eV/Å. A learned potential proposes how the ions follow a strain or a field, and directions in which it slides are pinned. That can leave one cell's modulus a fifth too high. The moduli are Voigt's averages, an upper bound. Neighbours are counted within 1.32 times the cation's usual distance to its three nearest anions, and their means are over the cations. The mean bond length averages each kind of bond's median. The formation energy is from the elements' crystals and molecules, whose runs had their own cutoff and k-meshes, with no correction. The electrons' responses are plain r²SCAN's. The spectrum is of independent electrons on a finer mesh, with the empty bands raised by HSE06's shift. Tauc's line is fitted where α is 30,000 to 200,000 per cm, and no gap is given where it ends well below the cells' lowest transitions. The index is at 633 nm, from ε∞ in a finite field, with that spectrum's dispersion.", "check_against_measurements": {"summary": "Against measurements on dense films and bulk glasses of oxides and oxynitrides, this method's mean error, and its root-mean-square error in a change, were: density 1% low and 5% (45 cases); Young's modulus 18% low and 21% (29 cases); index 1% high and 3% (34 cases); dielectric constant κ 3% low and 37% (76 cases); Tauc gap 13% low and 23% (31 cases, and 1 with no value). Over amorphous materials of all sorts, they were 1% high and 2% for 50 bond lengths, and 1% high and 13% for 53 coordination numbers. No formation energy or thermal conductivity was compared.", "properties": {"density": {"bar": "met", "least_change_taken_as_resolved": "12%"}, "Young's modulus": {"bar": "missed, with an error in a change of 21% (23% among films), against a bar of 11% and 64% for predicting no change", "least_change_taken_as_resolved": "26%"}, "refractive index": {"bar": "missed, with an error in a change of 4.1% among films, against a bar of 3.5% and 19% for predicting no change", "least_change_taken_as_resolved": "7%"}, "dielectric constant κ": {"bar": "missed, with an error in a change of 37% (45% among films), against a bar of 15% and 90% for predicting no change", "least_change_taken_as_resolved": "57%"}, "Tauc gap": {"bar": "missed, with an error in a change of 23%, against a bar of 9% and 39% for predicting no change", "least_change_taken_as_resolved": "26%"}, "mean bond length": {"bar": "missed, with an error in a change of 2.7% among films, against a bar of 2% and 22% for predicting no change", "least_change_taken_as_resolved": "4%"}, "mean coordination number": {"bar": "missed, with an error in a change of 13% (15% among films), against a bar of 10% and 69% for predicting no change", "least_change_taken_as_resolved": "17%"}}}, "known_limit": "In the comparison with measurements, five of nine films with much La or Zr had a calculated κ of 1.6 to 1.8 times the measured one, though two of LaLuO₃ had a third too little. So a rise in κ that comes from adding either may not be real.", "density_g_per_cm3": {"mean": 7.934, "standard_error": 0.065, "cells": 6}, "youngs_modulus_gpa": {"mean": 153.623, "standard_error": 6.238, "cells": 6}, "refractive_index": {"mean": 2.145, "standard_error": 0.013, "cells": 4}, "static_dielectric_constant": {"mean": 21.412, "standard_error": 0.518, "cells": 4}, "tauc_gap_ev": {"mean": 5.197, "standard_error": 0.051, "cells": 4}, "mean_coordination": {"mean": 6.515, "standard_error": 0.047, "cells": 6}, "mean_bond_length_angstrom": {"mean": 2.119, "standard_error": 0.002, "cells": 6}, "formation_energy_ev_per_atom": {"mean": -3.702, "standard_error": 0.006, "cells": 6}, "reuss_lower_bound_on_youngs_modulus_gpa": 124.475, "neighbours": {"Hf": {"O": {"number": 6.517, "median_distance_angstrom": 2.111}}, "O": {"Hf": {"number": 1.955, "median_distance_angstrom": 2.111}, "Zr": {"number": 1.302, "median_distance_angstrom": 2.132}}, "Zr": {"O": {"number": 6.512, "median_distance_angstrom": 2.132}}}, "spectrum": {"note": "Near and below the gap it includes the defect states that so fast a quench leaves.", "photon_energy_ev": [4.2, 4.7, 5.2, 5.7, 6.2, 6.7, 7.2, 7.7, 8.2], "epsilon_2": [0.0, 0.0, 0.042, 0.388, 1.379, 2.87, 4.295, 5.252, 5.699]}, "notes_on_the_results": {"remarks": ["2 of the 6 melts showed Bragg peaks at first, and ended amorphous only when cooled again, faster.", "HSE06's highest filled and lowest empty levels at Γ, which may be a defect's, lie 5.10, 4.87, 4.87, 5.15 eV apart in the cells. It puts the six levels on each side of the gap 1.13 eV further apart, on average, than r²SCAN does.", "Tauc's line is fitted to the cells' mean r²SCAN spectrum of independent electrons, raised by that much, where α is 30,000 to 200,000 cm⁻¹. α first reaches 10,000 cm⁻¹ at 5.35 eV and 100,000 cm⁻¹ at 6.00 eV.", "The cells' own indices are 2.133, 2.173, 2.113, 2.159, and those cells' mean density is 7.973 g/cm³."]}, "run_times": ["melt and quench on the learned potential PET-MAD-S 1.6 (with VASP's single points, to correct its pressure), 6 runs (99 to 102 atoms): 3,705 to 4,914 s each on 4 vCPUs (Intel Xeon).", "r²SCAN+rVV10 relaxation in VASP, 6 runs (99 to 102 atoms): 340 to 834 s each on 16 vCPUs (AMD EPYC).", "r²SCAN response to a field in VASP, 4 runs (99 to 102 atoms): 1,452 to 2,367 s each on 16 vCPUs (AMD EPYC).", "r²SCAN+rVV10 force constants in VASP, 4 runs (99 to 102 atoms): 559 to 889 s each on 16 vCPUs (AMD EPYC, Intel Xeon).", "r²SCAN+rVV10 elastic constants in VASP, 6 runs (99 to 102 atoms): 806 to 1,573 s each on 16 vCPUs (AMD EPYC, Intel Xeon).", "HSE06 levels in VASP, 4 runs (99 to 102 atoms): 200 to 443 s each on 16 vCPUs (AMD EPYC, Intel Xeon).", "r²SCAN optical spectrum in VASP, 4 runs (99 to 102 atoms): 737 to 1,005 s each on 16 vCPUs (AMD EPYC, Intel Xeon)."]}